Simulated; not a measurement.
{"formula": "Sc4GaGeN", "space_group": "Cmcm", "property": "optical response and colour of a metal", "method": {"name": "r²SCAN", "program": "dft", "known_error": "In our tests on 21 metals, its reflectance near 633 nm missed the measured one by 4 percentage points in the median, but by 19 to 28 in copper, TiN and AuAl₂, and in an earlier test by 38 in VN."}, "notes": ["The spectrum is that of independent particles, without local fields or spin–orbit coupling. The free electrons' damping isn't calculated, but taken as 0.1 eV. The transitions between bands are smeared by 0.1 eV, and their lifetimes, which would smooth peaks and dips, are left out.", "A reflectance is a flat surface's at normal incidence, and the colour is that of its mirror reflection in daylight. They and ε are means over polarisations. The film is free-standing and has that mean ε, and the sunlight is AM1.5G. The sphere is far smaller than the wavelength, and a value for a range is a mean over photon energy."], "caution": "Some of these results are doubtful; see the notes after them.", "values": {"unscreened_plasma_energy_of_free_electrons_eV": null, "polarisation_of_plasmon_and_onset": "none, as they are those of the mean ε", "lowest_plasmon_eV": null, "interband_onset_eV": null, "reflectance_percent": {"450 nm": 42, "550 nm": 42, "633 nm": 48, "650 nm": 49}, "permittivity_at_633_nm": {"ε1": 1.2, "ε2": 15}, "interband_ε2": {"0.5 eV": 13, "0.75 eV": 27, "1 eV": 29, "1.25 eV": 25, "1.5 eV": 28, "2 eV": 14, "3 eV": 11, "5 eV": 8.6}, "colour_CIELAB": {"L*": 72, "a*": 3, "b*": 2, "C*": 4}, "sunlight_absorbed_by_an_opaque_piece_percent": 50, "daylight_through_a_10_nm_film_percent": 33, "width_of_hyperbolic_range_eV": 0.0, "absorption_of_a_small_sphere_in_water_um2_per_um3": {"400 to 700 nm": 16, "700 to 1350 nm": 4.5}, "mean_interband_ε2_from_800_to_2500_nm": 25}, "structure": {"cell": {"a": 6.007, "b": 14.33, "c": 6.007}, "sites": [["Sc", "4c", 0, 0.0863, 0.25], ["Sc", "4c", 0, 0.4138, 0.25], ["Sc", "8d", 0.25, 0.25, 0], ["Ga", "4c", 0, 0.6109, 0.25], ["Ge", "4c", 0, 0.8895, 0.25], ["N", "4c", 0, 0.2494, 0.25]], "relaxed_in": "r²SCAN", "starting_structure": "a calculated one from the Alexandria database"}, "ground_state": {"method": "r²SCAN", "program": "dft", "energy_above_hull_meV_per_atom": 59, "magnetic_order": "none"}, "notes_on_the_results": {"notes": ["In this method it is a semimetal, whose few free carriers depend on how the Fermi level is smeared. Their plasma energy comes out about 1.2 eV (1.0 along a, 1.6 along b and 1.0 along c), which is too rough to count as a value, and the plasmon gets none either.", "Up to 8 eV, the mean ε₂ of the transitions between bands has local peaks of 29 at 0.9 eV and 9.7 at 5.4 eV. It is already over 1 at 0.3 eV, the lowest energy that is looked at, so no onset is given.", "At 633 nm, by axis, ε is −0.55 + 16i along a, 4.9 + 15i along b and −0.70 + 15i along c. Depending on the polarisation, it reflects 50% along a, 44% along b and 50% along c, a contrast of 6 points.", "The absorption of a small sphere of it in water has no strong, clear peak between 0.5 and 5 eV, but rises to 52 μm² per μm³ by 5 eV. The sphere's plasmon needs ε₁ near −3.5 and a small ε₂.", "From 3.40 eV to 5.57 eV, ε₁ is negative for one polarisation and positive for another, and that is the widest of several such stretches. But to count as hyperbolic it has to be larger in size than ε₂ in both, and no such range is 0.05 eV wide. Within that stretch it comes nearest at 5.40 eV, where ε is −1.9 + 8.3i along a, 2.8 + 12i along b and −1.9 + 8.9i along c.", "The remaining notes are on the crystal's structure and ground state.", "The ground state's bands, in r²SCAN, touch or overlap only slightly, and that functional can close a real gap."]}, "run_times": {"this_property": ["r²SCAN single point with independent-particle optics (14 atoms, 216 k-points, 108-point k-mesh for the optics, 193 bands, k·p interpolation between the k-points): 5.2 min on 4 vCPUs (Intel Xeon)."]}}